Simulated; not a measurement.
{"formula": "LaCo2In", "space_group": "Pmma", "property": "altermagnetism and spin splitting", "method": {"name": "r²SCAN", "program": "dft", "known_error": "Its classing of a given order agreed with a second analysis for all 137 antiferromagnets in our tests, so it is as sure as the calculated order and structure."}, "notes": ["The remaining notes are on the crystal's structure and ground state.", "r²SCAN puts the magnetic metals Cr, Fe and Co too low in energy beside many of their compounds, so one that has been made can seem unstable, most of all where that element is among its competing phases.", "r²SCAN can give a metal moments that are too large, or that the real one lacks, and can choose the wrong order."], "caution": "The crystal's structure or ground state is in some doubt; see the notes after the results.", "values": {"is_altermagnet": false, "largest_spin_moment_within_a_sphere_μB": 1.95, "best_other_order_less_best_altermagnet_meV_per_magnetic_atom": -182}, "structure": {"cell": {"a": 5.301, "b": 3.989, "c": 7.625}, "sites": [["La", "2e", 0.25, 0, 0.2997], ["Co", "2b", 0, 0.5, 0], ["Co", "2e", 0.25, 0, 0.937], ["In", "2f", 0.25, 0.5, 0.6795]], "relaxed_in": "r²SCAN", "starting_structure": "a calculated one from the Alexandria database"}, "ground_state": {"method": "r²SCAN", "program": "dft", "energy_above_hull_meV_per_atom": 109, "magnetic_order": "antiferromagnetic", "kind_of_order_is_decided_in_this_method": false}, "notes_on_the_results": {"notes": ["In the calculated order, spins are parallel out to 6.94 Å, and opposed in all of the Co2–Co2 pairs at 7.17 Å and in none of the Co1–Co2 pairs at 7.20 Å. An element's sites are numbered as they come in the structure. The real crystal's pattern can be another.", "It isn't an altermagnet, since a translation takes one spin's atoms to the other's, which makes the two spins' bands the same at every k-point. Of the orders that were searched, the best altermagnet lies 182 meV per Co higher. That compares the best order of each sort on the structure and k-points of the search's rougher runs, and so leaves out what each gains by relaxing.", "The remaining notes are on the crystal's structure and ground state.", "The magnetic order is undecided, since the lowest states are too close to rank with confidence."]}}